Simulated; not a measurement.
{"material": "amorphous Si₃N₄", "defect": "interstitial K", "method": "These results are calculated by density functional theory, in the hybrid HSE06 unless a key names another functional. The film is modelled by 6 periodic cells, with no surface, which were chosen from 32 for a low energy, a wide gap and few dangling bonds. First learned NEP potentials quenched them from the melt at about 20 K/ps and a chosen density, with springs against gas molecules, and the learned PET-MAD-S 1.6 annealed those. r²SCAN then aged each by keeping whichever of over 100 local disturbances lowered it, and r²SCAN+rVV10 relaxed it to zero stress. Plain r²SCAN then relaxed its atoms once more. Each site is a random hollow of a cell. The film only relaxes about the defect, and isn't melted or annealed with it, so an impurity that was there during growth may be bonded otherwise. The search can move the defect by a bond or more, and to another place at each charge. Our plane-wave PAW DFT code relaxed each charge at fixed volume and spin, first in r²SCAN (500 eV) from distorted starts and from the neighbouring charges' structures, and then in HSE06 (450 eV) from the best of those, at Γ. Spin–orbit coupling and zero-point motion are left out. Charged cells have Kumagai and Oba's correction, and vertical levels that of Gake et al., both in our own code, with the film's dielectric constants from perturbation theory in r²SCAN, at Γ in one to three of its cells.", "known_error": "In our tests, mostly on vacancies, H and main-group guests in oxides and nitrides, a site's thermodynamic level in HSE06 moved by 0.05 eV in VASP at the same structures (root mean square), by 0.2 in a cell four times as large, and by 0.2 with 60% more starts, which moved a mean of six sites by 0.1. Most hardly moved, and a few by 1 eV or more. Those starts moved HSE06's vertical levels by 0.4 eV, and formation energies in both HSE06 and r²SCAN by 0.2, apart from two sites in Si₃N₄. Where we compared them, HSE06's gaps of such cells lay from about 1.5 eV under measured ones (SiO₂ and AlN) to about 1 over (Nb₂O₅), so whether a level near an edge is in a real film's gap isn't settled.", "check_against_measurements": "We found no measured level of an identified defect in an amorphous nitride. In HSE06, eleven vertical levels in amorphous oxides were 0.9 eV from measured absorption, photoemission and detrapping energies (root mean square), which misses our bar of 0.6, though an absorption also has the attraction that these leave out. The error in a change was 1.2 eV, against 2.1 for predicting none. HSE06's thermodynamic levels in two silicate glasses failed against redox potentials in melts: under 80% of pairs were in order, and changes were worse than predicting none. A melt compensates each charge and these cells don't, and the errors follow the defect's charge, by about 1 eV for each unit.", "definitions": "A level is the Fermi level at which two relaxed charges are equal in energy, whatever barrier lies between them. A vertical level keeps the atoms of its first charge, and has no attraction between electron and hole. Each method's edges are its own highest filled and lowest empty levels of the same cell with nothing added. They can be tail states, and they and the film's own traps can lie on the miscoordinated atoms that a fast quench leaves. U is the level at which a charge gains an electron less that at which it loses one. It is given only at sites where every carrier is on or beside the defect, and the spin on the K changes in both steps with no bond between anions made or broken, so its mean needn't be the difference of the mean levels. A carrier counts as spread if under about half of it lies in a sphere of 15 atoms' volume. So small a cell can't hold a shallow, hydrogen-like state. A state with no unpaired electron is spin-restricted. Each method has its own state of each charge, which is the lowest that it found, except that one with a spread carrier has to be 0.7 eV lower to count, and one with a carrier trapped elsewhere 0.5 eV. Charges that weren't tried can be lower, as the film itself can trap further carriers. A bond is any contact within 0.45 Å of the covalent radii's sum that no third atom bridges at over 80°. Formation energies have the Fermi level at the method's own valence edge, and exchange atoms with bcc K. They leave out what the glass itself gained, where undoing the defect shows a gain. If the K held all the change, its formal valence would be the charge. An atom's spin or share is that in its Voronoi cell.", "charges_tried": ["+1", "0"], "site": "1 of 6", "place_angstrom": [9.29, 4.53, 5.97], "the_host_cells_atoms_by_number_of_bonds_in_r2scan": {"N": {"2": 2, "3": 59, "4": 3}, "Si": {"4": 47, "5": 1}}, "structure_before_relaxing_made_from_the_r2scan_host": {"lattice_angstrom": [[10.575, -0.064, 0.261], [-0.064, 10.598, 0.263], [0.263, 0.264, 11.013]], "positions_angstrom": {"N1": [5.86, 10.84, 11.1], "N2": [1.04, 10.21, 10.11], "N3": [1.37, 6.85, 0.72], "N4": [6.43, 2.37, 1.78], "N5": [6.8, 9.66, 8.43], "N6": [8.39, 6.2, 10.45], "N7": [9.11, 1.7, 3.11], "N8": [3.41, 5.21, 10.64], "N9": [2.42, 2.71, 6.55], "N10": [6.67, 8.37, 11.04], "N11": [2.14, 8.82, 8.37], "N12": [4.31, 4.57, 7.54], "N13": [10.57, 7.93, 3.21], "N14": [2.46, 6.14, 8.75], "N15": [5.8, 4.85, 0.33], "N16": [7.61, 4.13, 3.67], "N17": [10.26, 10.36, 1.89], "N18": [6.0, 1.8, 7.98], "N19": [4.03, 0.7, 6.29], "N20": [7.78, 2.88, 6.27], "N21": [1.61, 2.52, 3.01], "N22": [7.38, 2.46, 10.07], "N23": [0.66, 5.0, 5.82], "N24": [8.38, 9.47, 3.97], "N25": [6.26, 0.21, 5.34], "N26": [8.85, 6.24, 7.53], "N27": [10.48, 2.3, 5.57], "N28": [8.78, 1.52, 8.12], "N29": [8.35, 6.68, 4.36], "N30": [3.2, 0.76, 8.81], "N31": [2.04, 1.33, 0.42], "N32": [7.31, 10.53, 1.84], "N33": [10.16, 8.44, 5.83], "N34": [1.06, 0.19, 6.83], "N35": [1.49, 5.61, 3.24], "N36": [4.04, 6.52, 1.69], "N37": [0.43, 5.0, 10.42], "N38": [5.37, 7.15, 4.33], "N39": [10.44, 2.09, 10.45], "N40": [3.53, 3.65, 1.97], "N41": [6.86, 6.54, 2.11], "N42": [10.54, 3.8, 8.13], "N43": [7.3, 8.27, 6.18], "N44": [0.49, 6.99, 7.58], "N45": [6.46, 5.39, 5.93], "N46": [9.54, 5.72, 2.01], "N47": [3.12, 4.54, 4.73], "N48": [3.68, 8.89, 10.78], "N49": [2.29, 3.32, 9.22], "N50": [8.63, 10.54, 10.34], "N51": [7.07, 4.43, 8.45], "N52": [9.64, 9.11, 8.41], "N53": [4.94, 8.86, 2.1], "N54": [4.69, 2.59, 10.42], "N55": [8.99, 0.14, 5.95], "N56": [4.15, 0.78, 2.23], "N57": [5.3, 2.98, 5.49], "N58": [2.66, 7.0, 5.89], "N59": [3.76, 9.32, 4.57], "N60": [6.28, 6.78, 8.38], "N61": [2.3, 9.06, 2.24], "N62": [4.75, 8.52, 6.75], "N63": [8.3, 3.71, 0.99], "N64": [0.56, 10.64, 4.13], "Si65": [5.8, 1.62, 9.67], "Si66": [0.72, 9.53, 2.73], "Si67": [7.63, 9.87, 5.49], "Si68": [2.42, 4.09, 3.21], "Si69": [3.72, 9.75, 2.94], "Si70": [4.95, 8.96, 0.35], "Si71": [2.12, 7.3, 7.59], "Si72": [2.7, 9.78, 9.67], "Si73": [0.77, 0.85, 11.01], "Si74": [4.17, 4.9, 0.93], "Si75": [7.39, 2.81, 8.03], "Si76": [10.58, 10.13, 5.98], "Si77": [6.89, 6.89, 5.23], "Si78": [8.92, 1.62, 9.87], "Si79": [9.34, 8.07, 4.35], "Si80": [0.84, 3.38, 6.35], "Si81": [9.26, 5.02, 0.46], "Si82": [5.87, 5.29, 7.54], "Si83": [10.4, 5.42, 7.49], "Si84": [5.35, 7.23, 2.63], "Si85": [7.79, 5.95, 8.82], "Si86": [7.97, 2.89, 2.5], "Si87": [0.63, 3.56, 9.45], "Si88": [6.81, 3.87, 5.22], "Si89": [6.26, 8.34, 7.6], "Si90": [1.91, 5.74, 4.95], "Si91": [9.7, 7.76, 7.34], "Si92": [5.56, 1.5, 6.33], "Si93": [8.32, 10.19, 8.65], "Si94": [6.71, 3.36, 0.37], "Si95": [8.81, 0.06, 2.5], "Si96": [3.34, 4.7, 8.97], "Si97": [7.46, 9.94, 11.36], "Si98": [8.1, 5.7, 3.0], "Si99": [3.16, 2.06, 9.98], "Si100": [0.45, 6.52, 2.19], "Si101": [6.74, 6.39, 0.4], "Si102": [1.89, 6.0, 10.43], "Si103": [9.05, 1.78, 6.37], "Si104": [2.88, 2.01, 1.82], "Si105": [3.81, 3.69, 6.05], "Si106": [0.2, 1.76, 3.68], "Si107": [4.66, 10.0, 5.84], "Si108": [2.61, 1.06, 7.12], "Si109": [0.65, 9.73, 8.48], "Si110": [2.79, 7.73, 1.17], "Si111": [4.08, 7.78, 5.33], "Si112": [5.81, 0.81, 1.54], "K113": [9.29, 4.53, 5.97]}}, "gap_in_hse06_ev": 4.44, "gap_in_r2scan_ev": 3.48, "levels": [{"charges": "+1/0", "above_valence_edge_in_hse06_ev": 2.93, "below_conduction_edge_in_hse06_ev": 1.51, "above_valence_edge_in_r2scan_ev": 2.07, "notes_on_hse06": ["Here a carrier lies mainly on the film's atoms beyond the defect's first neighbours at charge 0, in a trap that the film has anyway or that the defect made."]}], "states_in_hse06": [{"charge": "+1", "unpaired_electrons": 0, "lowest_of_the_charges_tried_at_fermi_levels": "below 2.93 eV", "formation_energy_in_r2scan_ev": -0.83, "correction_included_in_hse06_ev": 0.43, "bonds_of_the_added_K": "N at 2.42, N at 2.51, N at 2.54, N at 2.67, N at 2.69, N at 2.81, N at 3.04, N at 3.13 Å", "other_minima": [{"uncorrected_energy_over_this_in_hse06_ev": 0.09, "unpaired_electrons": 0}], "unpaired_electrons_tried_in_either_method": [0], "starts": {"HSE06": 2, "r²SCAN": 7}, "largest_force_ev_per_angstrom": 0.011, "relaxed_positions_of_atoms_that_moved_over_0.15_angstrom": {"N16": [7.47, 4.15, 3.6], "N23": [0.84, 4.98, 5.98], "Si98": [7.99, 5.74, 2.91], "K113": [9.78, 4.45, 4.52]}}, {"charge": "0", "unpaired_electrons": 1, "carriers": "some trapped elsewhere in the film", "lowest_of_the_charges_tried_at_fermi_levels": "above 2.93 eV", "formation_energy_in_r2scan_ev": 1.23, "bonds_of_the_added_K": "N at 2.42, N at 2.51, N at 2.55, N at 2.67, N at 2.71, N at 2.80, N at 3.06, N at 3.09 Å", "atoms_with_most_spin": [{"atom": "Si97", "spin": 0.64, "from_the_added_atom_angstrom": 6.5, "bonds": "N at 1.71, N at 1.79, N at 1.82 Å"}], "unpaired_electrons_tried_in_either_method": [1], "starts": {"HSE06": 2, "r²SCAN": 22}, "largest_force_ev_per_angstrom": 0.03, "relaxed_positions_of_atoms_that_moved_over_0.15_angstrom": {"N1": [5.61, 11.04, 11.09], "N16": [7.46, 4.16, 3.6], "N23": [0.81, 4.98, 5.97], "N54": [4.61, 2.85, 10.15], "Si70": [5.02, 9.11, 0.28], "Si97": [7.95, 9.52, 11.62], "Si98": [7.99, 5.75, 2.9], "K113": [9.79, 4.43, 4.48]}}]}